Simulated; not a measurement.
{"series": "Selective deposition: H₂ [hydrogen] on what CoCp₂ [bis(cyclopentadienyl)cobalt] leaves on each surface", "what_changes": "the surface", "about": "These values are gathered from the members' own records, and the series may have further members that aren't given here. A pair of members is compared in the methods that have both. The methods disagree on it if two put it in opposite orders, each by more than any stated margin, and it's otherwise too close to tell if one is within that margin. Signs are counted likewise. A percentage is null where the mean size is within the margin. Agreement between methods doesn't show that they're right.", "quantities": [{"quantity": "the whole molecule's adsorption energy, in eV"}, {"quantity": "the energy of the fastest reaction's top, from the reactants, in eV", "methods_and_checks": ["Plane-wave PAW DFT on slabs in the DFT code. Learned potentials proposed the structures, r²SCAN+rVV10 converged them, and any other method is a single point on those. Energies have no zero-point terms. The fastest of the searched reactions is taken for each member, by transition-state theory at 250 °C and 10 Pa, so its sort can change along the series. No rate can exceed the gas's collisions with a site. A star marks what is bound to the surface, and an amorphous face is one small patch, whose sites may not be typical. A product can fall back until its by-product leaves, or until a further step uses it up, which is assumed to take a second. An H atom that splits off an arriving molecule on a metal is assumed not to return. This method's transition states missed our check against measurements: r²SCAN+rVV10 put 18 of 19, mostly of small molecules on silicon and metals, lower against the gas than experiments do, and was off by 0.38 eV on average (76% of their mean size, or 3.7 decades in a rate at 250 °C), and rev-vdW-DF2 by 0.30 eV (59%). A second check judged r²SCAN+rVV10's mean errors by pass marks that we fixed beforehand. Its measurements are mostly of small molecules, and its desorptions mostly of weakly bound ones, near 200 K. The 55 free-energy barriers to desorption from metals were 22% off, mostly too high, which passes, but is no better than guessing one value for all (rev-vdW-DF2 was 30% off, mostly too low, and misses). Without Au and Ag r²SCAN+rVV10's error is 32%, which would miss. The 31 on bare oxides and graphite were 18% off, which passes (rev-vdW-DF2 was 29% off, and misses). The 20 prefactors of desorption were 1.5 decades off, mostly too high, which only just passes, but is no better than guessing one value for all. The 16 free-energy barriers to a first reaction on metals were 26% off, mostly too low, which misses (rev-vdW-DF2 was 26% off, mostly too low, and misses). The 14 free-energy barriers to a layer's decomposition on metals were 51% off, mostly too high, which misses, and is no better than guessing one value for all (rev-vdW-DF2 was 50% off, and misses). The worst was four times too high, in a perfect layer that left its fragments no free site, and 3 more layers gave no value. The 10 chances that a precursor reacts at a collision were 4.2 decades off, too high in 8, which misses, and is no better than guessing one value for all (rev-vdW-DF2 was 4.0 decades off, too high in 8, and misses). About half of those references are our estimates from the dose that saturates a face, whereas the calculation is for its best site. The 12 chances that H₂ or CH₄ reacts at a collision with a metal were 1.6 decades off, too high in 12, which passes (rev-vdW-DF2 was 1.0 decades off, too high in 10, and passes). The 43 full layers' densities were 27% off, which misses. On metals the outcome was right for 42 of 43 molecules that react on heating, and 18 of 27 that leave whole, which misses. Another 5 of its slowest cases hadn't ended. No rate was checked for a precursor of Mo, Ru or Hf, on a native oxide, or for any precursor on a layer. These are calculated steps on ideal slabs, and no forecast of whether or where a film grows, even where the methods agree. A rule that we built on such steps called 22 of 50 published cases of selective deposition rightly (44%), where always saying “no selectivity” gets 25."], "members": [{"member": "Cu₂O(100) with 5.6 bridging OH per nm² (a model of copper's native oxide)", "note": "Co(C₅H₅)* + H₂ → CoH(C₅H₅)* + H*, with that H on an atom that held the fragment. The total spin changes on its way, and that crossing wasn't calculated. Another reaction is quicker, but mostly turns back (Co(C₅H₅)* + H₂ → CoH* + CpH). The bound molecule has a bond far longer than in the gas (H–H, by 22%), so it's only loosely called whole. The fragment is taken as given. By r²SCAN+rVV10 at 250 °C and 10 Pa it forms at 10^-4.8 s⁻¹ for each site. That first reaction has doubts of its own.", "r²SCAN+rVV10": 0.75, "rev-vdW-DF2": 0.38, "optB88-vdW": 0.47, "HSE06-D3(BJ)": 0.78}, {"member": "TiN(111), with a full layer of O in the places of the next N, and H on one O in three", "note": "Co(C₅H₅)* + H₂ → CoH* + CpH. Its rate has the by-product leave before the product takes its settled form. If the two go together, the reaction may last more readily than its rate says, by up to 2.4 decades in r²SCAN+rVV10 at 250 °C. In r²SCAN+rVV10 its products lie 1.05 eV above that top, which can matter more to its rate. Another reaction is quicker, but mostly turns back (Co(C₅H₅)* + H₂ → CoH(C₅H₅)* + H*, with that H on an atom that held the fragment). The fragment is taken as given, and may form too slowly, or last too briefly, to matter. Our oxidised TiN ends in a closed, ordered layer, in which each O is bonded to three Ti, with no terminal OH or open Ti. In r²SCAN+rVV10 at 250 °C, eight inhibitors reacted 3 to 26 decades more slowly on it than on our amorphous TiO₂, so a real, disordered oxide on TiN may be far more reactive.", "r²SCAN+rVV10": 0.6, "rev-vdW-DF2": 0.4, "optB88-vdW": 0.47}, {"member": "a disordered RuO₂ layer on Ru(0001), with 3.8 OH per nm² (a model of ruthenium's native oxide)", "note": "Co(C₅H₅)(C₅H₄)* + H₂ → CoH(C₅H₄)* + CpH. Its rate has the by-product leave before the product takes its settled form. If the two go together, the reaction may last more readily than its rate says, by up to 1.8 decades in r²SCAN+rVV10 at 250 °C. In r²SCAN+rVV10 its products lie 0.64 eV above that top, which can matter more to its rate. The fragment is taken as given. By r²SCAN+rVV10 at 250 °C and 10 Pa it forms at 10^0.4 s⁻¹ for each site. That first reaction has doubts of its own.", "r²SCAN+rVV10": 1.59, "rev-vdW-DF2": 1.68, "optB88-vdW": 1.6}, {"member": "amorphous Al₂O₃ with 7.2 OH per nm²", "note": "Co(C₅H₅)* + H₂ → CoH* + CpH. The total spin changes on its way, and that crossing wasn't calculated. Bonds changed as its surface was relaxed, so that may differ from its description. In r²SCAN+rVV10 its products lie 0.42 eV above that top, which can matter more to its rate. Another reaction is quicker, but mostly turns back (Co(C₅H₅)* + H₂ → CoH(C₅H₅)* + H*, with that H on an atom that held the fragment). The face has rearranged under the bound molecule, in that 1 of its Co–O bonds parted. The binding includes that, and no barrier to it was searched for. The fragment is taken as given. By r²SCAN+rVV10 at 250 °C and 10 Pa it forms at 10^-4.8 s⁻¹ for each site. That first reaction has doubts of its own.", "r²SCAN+rVV10": 0.62, "rev-vdW-DF2": 0.09, "optB88-vdW": 0.22, "HSE06-D3(BJ)": 1.32, "ωB97M-V": 1.38}, {"member": "amorphous HfO₂ with 6.7 OH per nm²", "note": "Co(C₅H₅)* + H₂ → CoH* + CpH. The total spin changes on its way, and that crossing wasn't calculated. In r²SCAN+rVV10 its products lie 0.77 eV above that top, which can matter more to its rate. Another reaction is quicker, but mostly turns back (Co(C₅H₅)* + H₂ → CoH(C₅H₅)* + H*, with that H on an atom that held the fragment). The fragment is taken as given. By r²SCAN+rVV10 at 250 °C and 10 Pa it forms at 10^-4.5 s⁻¹ for each site. That first reaction has doubts of its own.", "r²SCAN+rVV10": 1.21, "rev-vdW-DF2": 1.18, "optB88-vdW": 1.22, "HSE06-D3(BJ)": 1.59, "ωB97M-V": 1.71}, {"member": "amorphous Si₃N₄ with 4.3 NH₂ and 4.3 NH per nm²", "note": "Co(C₅H₅)* + H₂ → CoH(C₅H₅)* + H*, with that H on an atom that held the fragment. The face has rearranged under the bound molecule, in that 1 of its Co–N bonds parted. The binding includes that, and no barrier to it was searched for. The bound molecule has a bond far longer than in the gas (H–H, by 20%), so it's only loosely called whole. The fragment is taken as given. By r²SCAN+rVV10 at 250 °C and 10 Pa it forms at 10^-8.1 s⁻¹ for each site. That first reaction has doubts of its own.", "r²SCAN+rVV10": 0.38, "rev-vdW-DF2": 0.49, "optB88-vdW": 0.54, "HSE06-D3(BJ)": 0.35, "ωB97M-V": 0.46}, {"member": "methylated amorphous SiO₂ (a model of SiOCH), with 2.8 Si–CH₃ and 1.4 OH per nm²", "note": "Co(C₅H₅)* + H₂ → CoH* + CpH. The total spin changes on its way, and that crossing wasn't calculated. In r²SCAN+rVV10 its products lie 1.72 eV above that top, which can matter more to its rate. The fragment is taken as given. By r²SCAN+rVV10 at 250 °C and 10 Pa it forms at 10^-5.5 s⁻¹ for each site. That first reaction has doubts of its own.", "r²SCAN+rVV10": 0.39, "rev-vdW-DF2": -0.06, "optB88-vdW": 0.06, "HSE06-D3(BJ)": 1.09, "ωB97M-V": 1.2}]}, {"quantity": "the fastest reaction's barrier from the bound molecule, in eV", "methods_and_checks": ["Plane-wave PAW DFT on slabs in the DFT code. Learned potentials proposed the structures, r²SCAN+rVV10 converged them, and any other method is a single point on those. Energies have no zero-point terms. The fastest of the searched reactions is taken for each member, by transition-state theory at 250 °C and 10 Pa, so its sort can change along the series. No rate can exceed the gas's collisions with a site. A star marks what is bound to the surface, and an amorphous face is one small patch, whose sites may not be typical. A product can fall back until its by-product leaves, or until a further step uses it up, which is assumed to take a second. An H atom that splits off an arriving molecule on a metal is assumed not to return. This method's transition states missed our check against measurements: r²SCAN+rVV10 put 18 of 19, mostly of small molecules on silicon and metals, lower against the gas than experiments do, and was off by 0.38 eV on average (76% of their mean size, or 3.7 decades in a rate at 250 °C), and rev-vdW-DF2 by 0.30 eV (59%). A second check judged r²SCAN+rVV10's mean errors by pass marks that we fixed beforehand. Its measurements are mostly of small molecules, and its desorptions mostly of weakly bound ones, near 200 K. The 55 free-energy barriers to desorption from metals were 22% off, mostly too high, which passes, but is no better than guessing one value for all (rev-vdW-DF2 was 30% off, mostly too low, and misses). Without Au and Ag r²SCAN+rVV10's error is 32%, which would miss. The 31 on bare oxides and graphite were 18% off, which passes (rev-vdW-DF2 was 29% off, and misses). The 20 prefactors of desorption were 1.5 decades off, mostly too high, which only just passes, but is no better than guessing one value for all. The 16 free-energy barriers to a first reaction on metals were 26% off, mostly too low, which misses (rev-vdW-DF2 was 26% off, mostly too low, and misses). The 14 free-energy barriers to a layer's decomposition on metals were 51% off, mostly too high, which misses, and is no better than guessing one value for all (rev-vdW-DF2 was 50% off, and misses). The worst was four times too high, in a perfect layer that left its fragments no free site, and 3 more layers gave no value. The 10 chances that a precursor reacts at a collision were 4.2 decades off, too high in 8, which misses, and is no better than guessing one value for all (rev-vdW-DF2 was 4.0 decades off, too high in 8, and misses). About half of those references are our estimates from the dose that saturates a face, whereas the calculation is for its best site. The 12 chances that H₂ or CH₄ reacts at a collision with a metal were 1.6 decades off, too high in 12, which passes (rev-vdW-DF2 was 1.0 decades off, too high in 10, and passes). The 43 full layers' densities were 27% off, which misses. On metals the outcome was right for 42 of 43 molecules that react on heating, and 18 of 27 that leave whole, which misses. Another 5 of its slowest cases hadn't ended. No rate was checked for a precursor of Mo, Ru or Hf, on a native oxide, or for any precursor on a layer. These are calculated steps on ideal slabs, and no forecast of whether or where a film grows, even where the methods agree. A rule that we built on such steps called 22 of 50 published cases of selective deposition rightly (44%), where always saying “no selectivity” gets 25."], "members": [{"member": "Cu₂O(100) with 5.6 bridging OH per nm² (a model of copper's native oxide)", "note": "Co(C₅H₅)* + H₂ → CoH(C₅H₅)* + H*, with that H on an atom that held the fragment. The total spin changes on its way, and that crossing wasn't calculated. Another reaction is quicker, but mostly turns back (Co(C₅H₅)* + H₂ → CoH* + CpH). The bound molecule has a bond far longer than in the gas (H–H, by 22%), so it's only loosely called whole. The fragment is taken as given. By r²SCAN+rVV10 at 250 °C and 10 Pa it forms at 10^-4.8 s⁻¹ for each site. That first reaction has doubts of its own.", "r²SCAN+rVV10": 0.76, "rev-vdW-DF2": 0.72, "optB88-vdW": 0.72, "HSE06-D3(BJ)": 0.39}, {"member": "TiN(111), with a full layer of O in the places of the next N, and H on one O in three", "note": "Co(C₅H₅)* + H₂ → CoH* + CpH. Its rate has the by-product leave before the product takes its settled form. If the two go together, the reaction may last more readily than its rate says, by up to 2.4 decades in r²SCAN+rVV10 at 250 °C. In r²SCAN+rVV10 its products lie 1.05 eV above that top, which can matter more to its rate. Another reaction is quicker, but mostly turns back (Co(C₅H₅)* + H₂ → CoH(C₅H₅)* + H*, with that H on an atom that held the fragment). The fragment is taken as given, and may form too slowly, or last too briefly, to matter. Our oxidised TiN ends in a closed, ordered layer, in which each O is bonded to three Ti, with no terminal OH or open Ti. In r²SCAN+rVV10 at 250 °C, eight inhibitors reacted 3 to 26 decades more slowly on it than on our amorphous TiO₂, so a real, disordered oxide on TiN may be far more reactive.", "r²SCAN+rVV10": 0.69, "rev-vdW-DF2": 0.52, "optB88-vdW": 0.6}, {"member": "a disordered RuO₂ layer on Ru(0001), with 3.8 OH per nm² (a model of ruthenium's native oxide)", "note": "Co(C₅H₅)(C₅H₄)* + H₂ → CoH(C₅H₄)* + CpH. Its rate has the by-product leave before the product takes its settled form. If the two go together, the reaction may last more readily than its rate says, by up to 1.8 decades in r²SCAN+rVV10 at 250 °C. In r²SCAN+rVV10 its products lie 0.64 eV above that top, which can matter more to its rate. The fragment is taken as given. By r²SCAN+rVV10 at 250 °C and 10 Pa it forms at 10^0.4 s⁻¹ for each site. That first reaction has doubts of its own.", "r²SCAN+rVV10": 1.65, "rev-vdW-DF2": 1.74, "optB88-vdW": 1.68}, {"member": "amorphous Al₂O₃ with 7.2 OH per nm²", "note": "Co(C₅H₅)* + H₂ → CoH* + CpH. The total spin changes on its way, and that crossing wasn't calculated. Bonds changed as its surface was relaxed, so that may differ from its description. In r²SCAN+rVV10 its products lie 0.42 eV above that top, which can matter more to its rate. Another reaction is quicker, but mostly turns back (Co(C₅H₅)* + H₂ → CoH(C₅H₅)* + H*, with that H on an atom that held the fragment). The face has rearranged under the bound molecule, in that 1 of its Co–O bonds parted. The binding includes that, and no barrier to it was searched for. The fragment is taken as given. By r²SCAN+rVV10 at 250 °C and 10 Pa it forms at 10^-4.8 s⁻¹ for each site. That first reaction has doubts of its own.", "r²SCAN+rVV10": 0.82, "rev-vdW-DF2": 0.24, "optB88-vdW": 0.33, "HSE06-D3(BJ)": 1.33, "ωB97M-V": 1.36}, {"member": "amorphous HfO₂ with 6.7 OH per nm²", "note": "Co(C₅H₅)* + H₂ → CoH* + CpH. The total spin changes on its way, and that crossing wasn't calculated. In r²SCAN+rVV10 its products lie 0.77 eV above that top, which can matter more to its rate. Another reaction is quicker, but mostly turns back (Co(C₅H₅)* + H₂ → CoH(C₅H₅)* + H*, with that H on an atom that held the fragment). The fragment is taken as given. By r²SCAN+rVV10 at 250 °C and 10 Pa it forms at 10^-4.5 s⁻¹ for each site. That first reaction has doubts of its own.", "r²SCAN+rVV10": 1.29, "rev-vdW-DF2": 1.24, "optB88-vdW": 1.31, "HSE06-D3(BJ)": 1.68, "ωB97M-V": 1.79}, {"member": "amorphous Si₃N₄ with 4.3 NH₂ and 4.3 NH per nm²", "note": "Co(C₅H₅)* + H₂ → CoH(C₅H₅)* + H*, with that H on an atom that held the fragment. The face has rearranged under the bound molecule, in that 1 of its Co–N bonds parted. The binding includes that, and no barrier to it was searched for. The bound molecule has a bond far longer than in the gas (H–H, by 20%), so it's only loosely called whole. The fragment is taken as given. By r²SCAN+rVV10 at 250 °C and 10 Pa it forms at 10^-8.1 s⁻¹ for each site. That first reaction has doubts of its own.", "r²SCAN+rVV10": 0.76, "optB88-vdW": 0.81, "HSE06-D3(BJ)": 0.67, "ωB97M-V": 0.73}, {"member": "methylated amorphous SiO₂ (a model of SiOCH), with 2.8 Si–CH₃ and 1.4 OH per nm²", "note": "Co(C₅H₅)* + H₂ → CoH* + CpH. The total spin changes on its way, and that crossing wasn't calculated. In r²SCAN+rVV10 its products lie 1.72 eV above that top, which can matter more to its rate. The fragment is taken as given. By r²SCAN+rVV10 at 250 °C and 10 Pa it forms at 10^-5.5 s⁻¹ for each site. That first reaction has doubts of its own.", "r²SCAN+rVV10": 0.72, "rev-vdW-DF2": 0.67, "optB88-vdW": 0.7, "HSE06-D3(BJ)": 0.91, "ωB97M-V": 0.99}]}, {"quantity": "the fastest reaction's effective free-energy barrier G at 250 °C and 10 Pa, in eV, such that its rate for a site is (kT/h) exp(−G/kT)"}]}